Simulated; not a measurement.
{"formula": "NbCoIrGa", "space_group": "F-43m", "property": "magnetic ordering temperature, exchange couplings and magnons", "method": {"name": "r²SCAN linear response, with a classical Monte Carlo", "program": "The DFT code and UppASD 6.0.2"}, "notes": ["The spins are turned slightly, with all the electrons free to relax, and the energy is mapped on E = −Σ J e·e over pairs of unit vectors, so a positive J favours parallel spins.", "The magnons are from linear spin-wave theory without anisotropy.", "The Curie–Weiss temperature is much rougher than an ordering temperature, and can have the wrong sign where couplings compete.", "A coupling's neighbours are the number of such pairs that an atom of its first site has, on average.", "With the same couplings, quantum spins S would have mean-field and Curie–Weiss temperatures (S + 1)/S times as large as these classical ones.", "The values leave out spin–orbit coupling.", "The remaining notes are on the crystal's structure and ground state.", "r²SCAN can choose the wrong magnetic order, or give one to a crystal that really has none."], "caution": "The crystal's structure or ground state is in some doubt; see the notes after the results.", "structure": {"cell": {"a": 6.131}, "sites": [["Nb", "4a", 0, 0, 0], ["Co", "4c", 0.25, 0.25, 0.25], ["Ir", "4d", 0.75, 0.75, 0.75], ["Ga", "4b", 0.5, 0.5, 0.5]], "relaxed_in": "r²SCAN", "starting_structure": "a calculated one from the Open Quantum Materials Database"}, "values": {"curie_temperature_K": 210, "mean_field_temperature_K": 243, "curie_weiss_temperature_K": 243, "model_keeps_the_order": true, "magnon_bandwidth_meV": 76, "spin_wave_stiffness_meV_Å2": 284, "exchange_stiffness_pJ_per_m": 3.9, "mean_spins_with_what_they_induce_μB": {"Co": 2.0}, "chief_couplings": [{"pair": "Co–Co", "distance_Å": 4.34, "neighbours": 12, "J_meV": 3.86}, {"pair": "Co–Co", "distance_Å": 6.13, "neighbours": 6, "J_meV": 0.84}, {"pair": "Co–Co", "distance_Å": 7.51, "neighbours": 24, "J_meV": 0.47}]}, "ground_state": {"method": "r²SCAN", "program": "dft", "energy_above_hull_meV_per_atom": 0, "magnetic_order": "ferromagnetic"}, "notes_on_the_results": {"notes": ["In this calculation it is an insulator, with a gap of 0.19 eV. That is judged on a k-mesh, between whose points so narrow a gap may close. The moments on Nb (0.11 μB) and Ir (0.19 μB) count as induced, and not as spins. Induced moments are by Hirshfeld's partitioning.", "All of one atom's couplings add up to: Co +62.8 meV. The model fades them out between 7 and 14 Å, and each sum is of the faded ones, though the chief couplings are given whole.", "In the model this order is stable against every small turn, so no spiral, canting or other order lies lower.", "The response is on a k-mesh of 512 points, with a smearing of 0.05 eV. The DFT code warned that this smearing is too wide for a gap on that mesh, so the couplings may be far from those at 0 K.", "The remaining notes are on the crystal's structure and ground state.", "Calculated moments can open a gap as narrow as this crystal's in one that is really a metal, as r²SCAN's do in TaSe₂, though a real gap may also be wider."]}, "run_times": {"this_property": ["r²SCAN single point (4 atoms, 6×6×6 k-mesh, spin-polarised, light settings): 4 s on 4 vCPUs (Intel Xeon).", "r²SCAN single point with exchange couplings (4 atoms, 8×8×8 k-mesh, spin-polarised): 4.3 min on 4 vCPUs (Intel Xeon).", "UppASD, classical Heisenberg Monte Carlo temperature scan with the model's ground state and spin waves (1 spin and 100 couplings per cell, supercells of some thousands of spins): 3.1 min on 2 vCPUs (AMD EPYC).", "Together these used 24 vCPU-minutes."]}}